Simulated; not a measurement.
{"subject": "A step of wet etching: the B–F bond of [B(OH)F₂–F]⁻, attacked in water by OH⁻, with 3 further water molecules", "context": "The molecule can be a dissolved product of etching. The etchant is met in TMAH, KOH and ammonia baths. Clusters and etchants are crossed systematically, so this needn't be a workable etch, and one step's rate isn't a film's etch rate.", "cluster_smiles": "O[B-:1](F)(F)[F:2]", "etchant_smiles": "[OH-:3]", "numbered_atoms": "1 is the centre, 2 leaves it, and 3 or an atom like it attacks. Protons on N, O, S and halogens are free to move, so the names are of the starting forms.", "total_charge": -2, "method": {"search": "A learned potential (OrbMol-v2), with a correction for the solvent that we fitted to DFT, searched at random for the complexes, intermediates and saddles, with protons passing directly or by way of the other molecules. It kept only paths on which the named etchant breaks the named bond, though a water may bind the centre too, and which leave the cluster's other bonds whole. So an attack by another of the molecules, on another bond or on a capping group may be faster. Most of that search ran on a quicker network that we taught to copy the potential, which then refined the lowest. All structures are closed shells, so no path by way of radicals, or of the solid's own electrons and holes, was searched.", "structures_and_vibrations": "B3LYP-D4 in PySCF, in a C-PCM continuum of water with SMD's radii (but at least 2 Å for metals), then converged the lowest candidates, followed each saddle downhill to both its ends by relaxations in short steps, and gave the vibrations, by differences of its forces. Its basis is def2-SVP on H to F, and def2-TZVP on heavier atoms without the main groups' f functions, with diffuse functions on N, chalcogens and halogens. Every structure, vibration and energy here is from DFT or beyond. ", "energies": "Final energies are single points by PySCF, in the def2-TZVPD basis with density fitting, in SMD's continuum of water at 25 °C, with SMD18's radii for Br and I and at least 2 Å for each metal. Elements past Kr have def2's scalar-relativistic core potentials, and there is no other relativity, no spin–orbit coupling and no counterpoise correction. The second continuum is C-PCM, with 1.2 times the van der Waals radii (1.32 Å for H, and at least 2.4 Å for metals) and no surface tensions. The values in a vacuum are on the same structures. There most ions with two or more negative charges don't bind their last electrons, which only the basis holds in. CCSD(T) is a composite estimate of its basis limit in a vacuum, with ωB97M-V's solvation energy added: Hartree–Fock in quadruple zeta, MP2's correlation extrapolated from triple and quadruple zeta (both by PySCF), and Psi4's DLPNO-CCSD(T) less its local MP2 in triple zeta, with its normal cut-offs, but for a tight one on pairs and looser ones on triples. The bases are jun-cc-pV(n+d)Z for H, B to F and Al to Cl, cc-pwCVnZ for the d block, and aug-cc-pwCVnZ less its highest diffuse shell for the heavier p block, with core potentials from Cu on. The d block's outer cores and the heavier p block's d shells are correlated, and other cores are frozen. On 14 small reactions of ours, the local approximation was 0.014 eV (0.6% of their mean size) from canonical CCSD(T) on average, and at most 0.04 eV (3%), and bound every complex a little too weakly. ωB97M-V was repeated in def2-QZVPPD, as a check of the basis. Psi4 repeated ωB97M-V as a second code, with PCMSolver's IEF-PCM on the same spheres, in the median of five tilings. It began from PySCF's orbitals in a small basis, and took from PySCF SMD's surface tensions and any core potentials' integrals.", "charges_and_bond_orders": "Charges, Wiberg's bond orders (both in intrinsic atomic orbitals) and frontier levels are ωB97M-V's in SMD. Atoms are numbered by their lines in that point's own structure, and angles are in degrees.", "free_energies": "A free energy adds to each method's energy the zero-point and thermal terms of a rigid rotor and harmonic oscillator, with Grimme's free-rotor entropy for soft modes, at 1 mol/L. Each state is the lowest arrangement that was found for it, with no symmetry number or entropy of conformers, so values are for one bond. Changes of conformer and of hydrogen bonds, the moves of protons away from an intermediate's centre or within the reactants' and products' complexes, and a metal's uptake of water are all taken to be fast.", "barriers_and_rates": "The barrier is the largest rise in free energy along the path, from the separate reactants, their complex, or any intermediate that is reached before that rise's top. B3LYP-D4, with estimated thermal terms, judges which minima off the path are so reached. But where such a minimum seemed deep enough to raise the barrier, and its way in lay within about 30 kJ/mol of that top, ωB97M-V at 25 °C settles it for all methods. Every method's barrier is along the path that is lowest by ωB97M-V, which needn't be its own lowest. Rates are Eyring's, with no tunnelling or recrossing. The continuum is that of pure water at 25 °C at every temperature, which is a rough stand-in for a hot or concentrated bath, and its own entropy is counted in the energy. Bringing molecules together costs a gas's entropy here, so a barrier from the separate reactants probably grows too fast with temperature, by roughly 15 kJ/mol in 100 K, and these rates give no reliable activation energy."}, "known_errors": "These calculations missed their check against measurements, in every method. On 31 measured rates of molecules in water, ωB97M-V's barriers are 13 kJ/mol (17%) off on average, which is over a hundredfold in rate. It orders 49 of 53 clearly different pairs of molecules' rates rightly, but its differences are about as far off as the measured ones are large. Against 19 etch rates of Si, Ge and their compounds, each taken as one site's barrier, it's 27 kJ/mol (30%) off, and orders only 16 of 21 clear pairs rightly, so it doesn't predict selectivities. Its 22 activation energies are 30 kJ/mol (51%) too low on average. No molecule tested an oxidation, fluoride's attack on Si, or any bond of Si or Ge but Si–O, and nothing tested HfO₂, ZrO₂, a low-k film or any III–V compound but AlN. For four reactions of fluoroborates, ωB97M-V's barriers are 16 kJ/mol (17%) off on average. Water's own path also runs in such a bath, so a barrier above water's doesn't mean that this etchant slows the step. In our own tests, three new searches in place of the one, with an earlier and less thorough way of following them up, moved 102 barriers by 4 kJ/mol (6%) on average, 13 of them by over 10, and by at most 26. Converging and vibrating the structures again in a triple-zeta basis on every atom moved 21 smaller cases' barriers by 1.2 kJ/mol (1.4%) on average, and by at most 4. The forces leave out the grid's response. Adding it, on a finer grid, moved 34 structures' free energies by 0.3 kJ/mol on average (0.4% of a typical barrier), and by at most 3.", "separate_reactants": {"about": "The zero of every level is the cluster alone at 1 mol/L, and the etchant together with its waters at 1 mol/L, each in the continuum.", "cluster": {"centre": "B2", "centre's_charge": 1.08, "centre's_neighbours": [{"atoms": "B2–F5", "group": "F, which leaves", "length_ang": 1.42, "bond_order": 0.69, "charge": -0.54, "hydrogen_bonds_accepted": 0}, {"atoms": "B2–O1", "group": "OH", "length_ang": 1.436, "bond_order": 0.83, "charge": -0.84, "hydrogen_bonds_accepted": 0, "angle_from_the_leaving_atom": 109}, {"atoms": "B2–F3", "group": "F", "length_ang": 1.431, "bond_order": 0.69, "charge": -0.55, "hydrogen_bonds_accepted": 0, "angle_from_the_leaving_atom": 108}, {"atoms": "B2–F4", "group": "F", "length_ang": 1.43, "bond_order": 0.69, "charge": -0.55, "hydrogen_bonds_accepted": 0, "angle_from_the_leaving_atom": 108}], "highest_filled_eV": -10.934, "lowest_empty_eV": 0.802}, "etchant_with_its_waters": {"molecules": "OH⁻ + 3 H₂O", "highest_filled_eV": -9.85}}, "mechanism": "dissociative: the bond breaks before the new group binds", "lowest_path_found": [{"point": "the reactants' complex", "molecules": "BHOF₃⁻ + OH⁻ + 3 H₂O", "free_energy_at_25_C_kJ_per_mol": {"ωB97M-V": 32.1, "PBE0-D3(BJ)": 32.6, "r²SCAN-D4": 26.6, "LC-ωPBE-D3(BJ)": 39.0, "CCSD(T)": 34.8, "ωB97M-V in C-PCM": 29.5}, "energy_without_thermal_terms_by_ωB97M-V_kJ_per_mol": -31.1, "centre": "B2", "centre's_charge": 1.05, "centre's_neighbours": [{"atoms": "B2–F5", "group": "F, which leaves", "length_ang": 1.449, "bond_order": 0.66, "charge": -0.53, "hydrogen_bonds_accepted": 1}, {"atoms": "B2–O1", "group": "OH", "length_ang": 1.42, "bond_order": 0.86, "charge": -0.84, "hydrogen_bonds_accepted": 1, "angle_from_the_leaving_atom": 113}, {"atoms": "B2–F3", "group": "F", "length_ang": 1.432, "bond_order": 0.69, "charge": -0.54, "hydrogen_bonds_accepted": 0, "angle_from_the_leaving_atom": 106}, {"atoms": "B2–F4", "group": "F", "length_ang": 1.424, "bond_order": 0.7, "charge": -0.54, "hydrogen_bonds_accepted": 0, "angle_from_the_leaving_atom": 107}]}, {"point": "saddle 1", "what": "Between the two ends of its descents, B2–F5 breaks.", "unstable_mode_per_cm": "116i", "that_mode_mostly_changes": ["B2–F5"], "free_energy_at_25_C_kJ_per_mol": {"ωB97M-V": 80.6, "PBE0-D3(BJ)": 84.3, "r²SCAN-D4": 75.1, "LC-ωPBE-D3(BJ)": 91.8, "CCSD(T)": 87.4, "ωB97M-V in C-PCM": 84.7}, "energy_without_thermal_terms_by_ωB97M-V_kJ_per_mol": 17.1, "centre": "B2", "centre's_charge": 0.99, "centre's_neighbours": [{"atoms": "B2–F5", "group": "F, which leaves", "length_ang": 2.207, "bond_order": 0.18, "charge": -0.67, "hydrogen_bonds_accepted": 2}, {"atoms": "B2–O1", "group": "O", "length_ang": 1.311, "bond_order": 1.27, "charge": -0.92, "hydrogen_bonds_accepted": 2, "angle_from_the_leaving_atom": 103}, {"atoms": "B2–F3", "group": "F", "length_ang": 1.386, "bond_order": 0.76, "charge": -0.49, "hydrogen_bonds_accepted": 0, "angle_from_the_leaving_atom": 92}, {"atoms": "B2–F4", "group": "F", "length_ang": 1.386, "bond_order": 0.76, "charge": -0.49, "hydrogen_bonds_accepted": 0, "angle_from_the_leaving_atom": 92}]}, {"point": "intermediate 1", "what": "an intermediate with the bond broken and nothing in its place", "molecules": "BOF₂⁻ + F⁻ + 4 H₂O", "free_energy_at_25_C_kJ_per_mol": {"ωB97M-V": 64.5, "PBE0-D3(BJ)": 64.5, "r²SCAN-D4": 60.7, "LC-ωPBE-D3(BJ)": 72.8, "CCSD(T)": 66.3, "ωB97M-V in C-PCM": 64.2}, "energy_without_thermal_terms_by_ωB97M-V_kJ_per_mol": 0.4, "centre": "B2", "centre's_charge": 1.05, "centre's_neighbours": [{"atoms": "B2–F5", "group": "F, which leaves", "length_ang": 5.185, "bond_order": 0, "charge": -0.74, "hydrogen_bonds_accepted": 3}, {"atoms": "B2–O1", "group": "O", "length_ang": 1.297, "bond_order": 1.33, "charge": -0.89, "hydrogen_bonds_accepted": 3, "angle_from_the_leaving_atom": 21}, {"atoms": "B2–F3", "group": "F", "length_ang": 1.373, "bond_order": 0.79, "charge": -0.48, "hydrogen_bonds_accepted": 0, "angle_from_the_leaving_atom": 109}, {"atoms": "B2–F4", "group": "F", "length_ang": 1.373, "bond_order": 0.79, "charge": -0.48, "hydrogen_bonds_accepted": 0, "angle_from_the_leaving_atom": 138}]}, {"point": "saddle 2", "what": "Between the two ends of its descents, B2–O7 forms.", "unstable_mode_per_cm": "200i", "that_mode_mostly_changes": ["B2–O7"], "free_energy_at_25_C_kJ_per_mol": {"ωB97M-V": 83.4, "PBE0-D3(BJ)": 86.1, "r²SCAN-D4": 76.6, "LC-ωPBE-D3(BJ)": 93.0, "CCSD(T)": 91.3, "ωB97M-V in C-PCM": 88.0}, "energy_without_thermal_terms_by_ωB97M-V_kJ_per_mol": 14.9, "centre": "B2", "centre's_charge": 0.98, "centre's_neighbours": [{"atoms": "B2–F5", "group": "F, which leaves", "length_ang": 3.799, "bond_order": 0, "charge": -0.72, "hydrogen_bonds_accepted": 3}, {"atoms": "B2–O1", "group": "O", "length_ang": 1.322, "bond_order": 1.23, "charge": -0.94, "hydrogen_bonds_accepted": 2, "angle_from_the_leaving_atom": 79}, {"atoms": "B2–F3", "group": "F", "length_ang": 1.402, "bond_order": 0.74, "charge": -0.51, "hydrogen_bonds_accepted": 0, "angle_from_the_leaving_atom": 131}, {"atoms": "B2–F4", "group": "F", "length_ang": 1.4, "bond_order": 0.74, "charge": -0.51, "hydrogen_bonds_accepted": 0, "angle_from_the_leaving_atom": 88}, {"atoms": "B2–O7", "group": "OH₂", "length_ang": 2.012, "bond_order": 0.27, "charge": -0.73, "hydrogen_bonds_accepted": 0, "angle_from_the_leaving_atom": 38}]}, {"point": "the products' complex", "molecules": "BH₂O₂F₂⁻ + F⁻ + 3 H₂O", "free_energy_at_25_C_kJ_per_mol": {"ωB97M-V": -7.9, "PBE0-D3(BJ)": -2.7, "r²SCAN-D4": -7.7, "LC-ωPBE-D3(BJ)": -2.8, "CCSD(T)": -4.8, "ωB97M-V in C-PCM": -1.6}, "energy_without_thermal_terms_by_ωB97M-V_kJ_per_mol": -74.4, "centre": "B2", "centre's_charge": 1.0, "centre's_neighbours": [{"atoms": "B2–F5", "group": "F, which leaves", "length_ang": 3.591, "bond_order": 0, "charge": -0.68, "hydrogen_bonds_accepted": 4}, {"atoms": "B2–O1", "group": "OH", "length_ang": 1.457, "bond_order": 0.79, "charge": -0.81, "hydrogen_bonds_accepted": 1}, {"atoms": "B2–F3", "group": "F", "length_ang": 1.438, "bond_order": 0.69, "charge": -0.54, "hydrogen_bonds_accepted": 0}, {"atoms": "B2–F4", "group": "F", "length_ang": 1.472, "bond_order": 0.64, "charge": -0.54, "hydrogen_bonds_accepted": 1}, {"atoms": "B2–O9", "group": "OH", "length_ang": 1.428, "bond_order": 0.86, "charge": -0.85, "hydrogen_bonds_accepted": 0}]}], "barrier": {"at_25_C_kJ_per_mol": {"ωB97M-V": 83.4, "PBE0-D3(BJ)": 86.1, "r²SCAN-D4": 76.6, "LC-ωPBE-D3(BJ)": 93.0, "CCSD(T)": 91.3, "ωB97M-V in C-PCM": 88.0}, "range_over_the_methods_kJ_per_mol": 16.4, "that_range_as_percent_of_ωB97M-V's_barrier": 20, "by_ωB97M-V_it_runs": "from the separate reactants to saddle 2", "its_parts_by_ωB97M-V_kJ_per_mol": {"energy_in_a_vacuum": 281.4, "the_continuum": -266.6, "zero_point_energy": 14.7, "thermal_enthalpy": -2.9, "minus_T_times_entropy": 56.8}, "the_same_rise_by_the_structures'_B3LYP-D4_kJ_per_mol": 77.9, "the_same_rise_in_repeats_kJ_per_mol": {"ωB97M-V/def2-QZVPPD": 83.9, "ωB97M-V by Psi4": 83.1}}, "rates": [{"celsius": 25, "barrier_by_ωB97M-V_kJ_per_mol": 83.4, "log10_of_the_rate_per_second_with_1_mol_per_L_of_etchant": {"ωB97M-V": -1.8, "PBE0-D3(BJ)": -2.3, "r²SCAN-D4": -0.6, "LC-ωPBE-D3(BJ)": -3.5, "CCSD(T)": -3.2, "ωB97M-V in C-PCM": -2.6}, "log10_of_the_dilute_rate_constant_from_the_separate_reactants_by_ωB97M-V_L_per_mol_s": -1.8}, {"celsius": 80, "barrier_by_ωB97M-V_kJ_per_mol": 93.9, "log10_of_the_rate_per_second_with_1_mol_per_L_of_etchant": {"ωB97M-V": -1.0, "PBE0-D3(BJ)": -1.4, "r²SCAN-D4": 0.0, "LC-ωPBE-D3(BJ)": -2.4, "CCSD(T)": -2.2, "ωB97M-V in C-PCM": -1.7}}], "another_path": {"mechanism": "direct: no adduct of the new group was found to lie on the path", "points": ["the reactants' complex", {"point": "saddle 3", "what": "Between the two ends of its descents, B2–O8 forms, B2–F5 breaks and H14 moves from O8 to F5.", "unstable_mode_per_cm": "73i", "that_mode_mostly_changes": ["B2–F5"], "free_energy_at_25_C_kJ_per_mol": {"ωB97M-V": 132.2, "PBE0-D3(BJ)": 133.1, "r²SCAN-D4": 120.8, "LC-ωPBE-D3(BJ)": 141.9, "CCSD(T)": 138.4, "ωB97M-V in C-PCM": 140.7}, "energy_without_thermal_terms_by_ωB97M-V_kJ_per_mol": 72.3, "centre": "B2", "centre's_charge": 1.11, "centre's_neighbours": [{"atoms": "B2–F5", "group": "F, which leaves", "length_ang": 2.645, "bond_order": 0.08, "charge": -0.71, "hydrogen_bonds_accepted": 3}, {"atoms": "B2–O1", "group": "OH", "length_ang": 1.334, "bond_order": 1.08, "charge": -0.79, "hydrogen_bonds_accepted": 0, "angle_from_the_leaving_atom": 89}, {"atoms": "B2–F3", "group": "F", "length_ang": 1.346, "bond_order": 0.84, "charge": -0.45, "hydrogen_bonds_accepted": 0, "angle_from_the_leaving_atom": 86}, {"atoms": "B2–F4", "group": "F", "length_ang": 1.347, "bond_order": 0.84, "charge": -0.45, "hydrogen_bonds_accepted": 0, "angle_from_the_leaving_atom": 102}]}, "the products' complex"], "barrier_at_25_C_kJ_per_mol": {"ωB97M-V": 132.2, "PBE0-D3(BJ)": 133.1, "r²SCAN-D4": 120.8, "LC-ωPBE-D3(BJ)": 141.9, "CCSD(T)": 138.4, "ωB97M-V in C-PCM": 140.7}}, "net_reaction": {"about": "That bond's reaction with the neutral reagent, between separate molecules in the continuum with no explicit water, each at 1 mol/L but for water, which is pure. Against eight measured equilibria, ωB97M-V's net reactions are 28 kJ/mol (109%) too favourable for the four in which HF replaces a borate's OH, and 6 (47%) off on average for the rest. Against the NBS tables (Wagman et al., J. Phys. Chem. Ref. Data 11, Suppl. 2, 1982), ωB97M-V in SMD hydrates a lone HF 14 kJ/mol (43%) too weakly, and a water 4 kJ/mol (16%) too strongly, which by itself makes the side with HF too high.", "smiles": "O + O[B-](F)(F)F >> F + O[B-](O)(F)F", "free_energy_at_25_C_kJ_per_mol": {"ωB97M-V": 51.0, "PBE0-D3(BJ)": 51.0, "r²SCAN-D4": 53.7, "LC-ωPBE-D3(BJ)": 50.6, "CCSD(T)": 51.4, "ωB97M-V in C-PCM": 53.0}, "energy_without_thermal_terms_by_ωB97M-V_kJ_per_mol": 58.6}, "starts_in_the_search": 10199, "doubts": ["With a charge of -2, the continuum's errors are likely to be much larger than usual."], "series": ["B⁻–F, with OH or F on the centre, in which what changes is the number of F groups on the centre", "[B(OH)F₂–F]⁻ with each etchant"], "structures_ang": {"the separate cluster": ["O -0.280 -0.860 -0.732", "B -0.067 0.294 0.095", "F -0.224 0.002 1.487", "F 1.243 0.845 -0.067", "F -1.015 1.289 -0.262", "H 0.344 -1.569 -0.522"], "the reactants' complex": ["O -1.206 -0.847 0.358", "B -1.170 -1.814 -0.680", "F -1.969 -1.448 -1.810", "F -1.636 -3.068 -0.196", "F 0.168 -2.032 -1.194", "O 0.796 -0.806 2.280", "O 1.083 0.495 -2.189", "O -0.391 1.563 -0.296", "O 1.191 1.919 1.701", "H -0.957 0.085 0.057", "H 1.033 0.140 2.150", "H 0.511 0.972 -1.506", "H 0.896 -0.441 -2.003", "H 0.558 1.846 0.895", "H 0.076 -0.940 1.618", "H -1.042 2.246 -0.512", "H 2.059 2.127 1.325"], "saddle 1": ["O -0.911 -0.784 -0.904", "B -1.267 0.463 -1.098", "F -0.908 1.184 -2.226", "F -2.360 1.046 -0.478", "F 0.147 1.594 0.164", "O 2.515 1.187 -0.678", "O -0.299 0.493 2.482", "O 1.622 -1.338 -1.601", "O -1.430 -1.874 1.405", "H 3.082 1.136 0.105", "H 1.588 1.367 -0.321", "H -0.719 -0.356 2.227", "H -0.120 0.934 1.606", "H 0.666 -1.167 -1.372", "H 2.065 -0.513 -1.308", "H -1.277 -1.461 0.491", "H -2.393 -1.911 1.507"], "intermediate 1": ["O -0.276 0.262 -1.368", "B -0.687 0.150 -2.592", "F -1.861 0.678 -3.073", "F -0.013 -0.514 -3.588", "F -0.842 0.196 2.590", "O 1.761 -0.012 2.319", "O -1.285 -1.492 0.619", "O -1.064 1.983 0.649", "O 2.115 -0.454 -0.460", "H -0.973 -0.945 -0.132", "H 1.885 -0.174 1.359", "H 0.777 0.067 2.437", "H -1.145 -0.899 1.404", "H -1.000 1.359 1.418", "H -0.820 1.419 -0.122", "H 2.204 -1.407 -0.610", "H 1.224 -0.216 -0.850"], "saddle 2": ["O 0.789 -0.134 -1.499", "B -0.378 -0.648 -1.848", "F -0.528 -2.018 -2.104", "F -1.296 0.079 -2.615", "F -1.409 1.471 1.132", "O 0.478 0.356 2.625", "O -1.529 -0.688 -0.198", "O 0.431 2.370 -0.572", "O 1.880 -1.089 0.666", "H -1.147 -1.345 0.404", "H 0.977 -0.168 1.958", "H -0.237 0.798 2.101", "H -1.496 0.183 0.320", "H 0.611 1.476 -0.976", "H -0.267 2.154 0.093", "H 1.453 -0.763 -0.196", "H 1.668 -2.033 0.709"], "the products' complex": ["O 0.191 2.236 -0.151", "B 0.271 1.390 -1.336", "F 0.967 2.068 -2.396", "F -1.091 1.181 -1.853", "F -0.165 -1.417 0.862", "O -2.397 -0.888 -0.447", "O 1.805 -3.100 1.056", "O -0.235 0.854 2.227", "O 0.932 0.150 -1.081", "H -0.351 3.021 -0.311", "H -1.600 -1.155 0.077", "H 2.490 -2.755 0.465", "H 1.053 -2.451 0.975", "H -0.218 -0.046 1.819", "H -0.105 1.436 1.444", "H -2.061 -0.147 -0.986", "H 0.516 -0.379 -0.365"], "saddle 3": ["O -0.498 -1.952 0.189", "B -1.507 -1.129 0.478", "F -2.002 -0.216 -0.378", "F -2.213 -1.285 1.615", "F 0.246 0.728 1.168", "O 0.585 1.045 -2.832", "O -0.121 2.570 -0.751", "O 0.816 -0.700 3.230", "O 1.323 -0.526 -0.946", "H 0.187 -1.526 -0.431", "H -0.201 0.702 -3.282", "H 0.114 2.026 -1.564", "H -0.019 1.932 -0.005", "H 0.590 -0.151 2.423", "H 0.574 -1.604 2.983", "H 1.018 0.063 -1.743", "H 1.108 0.023 -0.153"]}, "run_times": ["search by a learned potential (OrbMol-v2) plus a model of solvation, 2 runs (11 to 17 atoms): 298 to 1,078 s each on 16 vCPUs (AMD EPYC).", "convergence of saddles, with the descents to their ends, by B3LYP-D4 in C-PCM water, in PySCF, 3 runs (17 atoms): 501 to 513 s each on 4 vCPUs (AMD EPYC).", "relaxation of the lowest candidates by B3LYP-D4 in C-PCM water, in PySCF, 8 runs (2 to 17 atoms): 12 to 834 s each on 4 vCPUs (AMD EPYC, Intel Xeon).", "vibrations by B3LYP-D4 in C-PCM water, in PySCF, 6 runs (17 atoms): 142 to 288 s each on 16 vCPUs (AMD EPYC, Intel Xeon).", "search by a learned potential (OrbMol-v2) plus a model of solvation, 4 runs (2 to 7 atoms): 10 to 44 s each on 4 vCPUs (AMD EPYC).", "vibrations by B3LYP-D4 in C-PCM water, in PySCF, 5 runs (2 to 11 atoms): 7 to 101 s each on 4 vCPUs (AMD EPYC).", "def2-TZVPD single points in PySCF, in four functionals in SMD water, and in ωB97M-V also in C-PCM and a vacuum, 11 runs (2 to 17 atoms): 11 to 288 s each on 4 vCPUs (AMD EPYC, Intel Xeon).", "ωB97M-V/def2-QZVPPD single point in SMD water, in PySCF, 6 runs (17 atoms): 111 to 129 s each on 8 vCPUs (AMD EPYC).", "ωB97M-V/def2-QZVPPD single point in SMD water, in PySCF, 2 runs (6 to 11 atoms): 24 to 61 s each on 4 vCPUs (AMD EPYC)."]}